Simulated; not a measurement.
{"formula": "ZnWO4", "space_group": "P2/c", "property": "the gap and the moments in a hybrid functional", "method": {"name": "a hybrid functional, starting from the crystal as relaxed in r²SCAN", "program": "dft", "settings": {"hybrid": "B3LYP"}, "run_in": "B3LYP", "as_run": ["The DFT code calculated the crystal as relaxed in r²SCAN, with no atom moved, in B3LYP, which has 20% exact exchange at every range, with parameters fitted to molecules."], "in_general": "Bands and any moments are made self-consistent in the hybrid from the ground state's magnetic order, with atoms held and without spin–orbit coupling. The less a crystal screens, the more exact exchange it needs. In our tests against 125 nonmagnetic solids' measured gaps, HSE06 was mostly nearer where PBE0 gave under 5 eV, which averaged 0.5 too wide. PBE0 was nearer above. Beyond 6.5 eV both fell short. The DFT code gives the levels and the moments, and our own scripts find the band edges among them."}, "notes": ["The DFT code calculated the crystal as relaxed in r²SCAN, with no atom moved, in B3LYP, which has 20% exact exchange at every range, with parameters fitted to molecules."], "values": {"band_gap_by_B3LYP_in_eV": 4.71}, "structure": {"cell": {"a": 4.675, "b": 5.725, "c": 4.912, "beta": 90.57}, "sites": [["Zn", "2e", 0, 0.1797, 0.25], ["W", "2f", 0.5, 0.683, 0.25], ["O", "4g", 0.2438, 0.124, 0.5969], ["O", "4g", 0.2832, 0.394, 0.0635]], "relaxed_in": "r²SCAN", "starting_structure": "a measured one from the Crystallography Open Database"}, "notes_on_the_results": {"notes": ["Band gap (B3LYP): 4.71 eV, indirect, from a point near k = (0.01, 0.17, 0.28) to the zone-boundary point k = (0, 0.5, 0). The least direct gap is 4.74 eV, at the zone-boundary point k = (0, 0.5, 0). r²SCAN's own gap is 3.29 eV, and its least direct gap is 3.34 eV. Here k is in the reciprocal axes of the conventional cell."]}, "run_times": {"this_calculation": ["B3LYP single point with band energies (12 atoms, 48 k-points, bands at 8 k-points): 44 s on 16 vCPUs (AMD EPYC)."]}}